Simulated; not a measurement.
{"material": "amorphous Zr₅₀N₄₀Ir₁₀", "nominal_atomic_percent": {"Ir": 10.0, "N": 40.0, "Zr": 50.0}, "how_its_cells_were_made": "The learned potential PET-MAD-S 1.6 cooled 6 melts of about 100 atoms (starting temperature 3900 to 4200 K) at 86 to 92 K/ps, with its pressure corrected to DFT's, to 45% of their starting temperature, and then to 300 K in a few ps. VASP, in r²SCAN at one k-point, without spin, then relaxed each glass's atoms and volume at 0 K. Springs keep nitrogen atoms from pairing while a cell is hot, so a real melt might lose that nitrogen as gas. So fast a quench leaves more disorder than a real glass has, and the composition may really crystallise or unmix.", "cells": 6, "density": {"method": "The volume that VASP's r²SCAN gave after the learned potential's quench.", "known_error": "Against 31 measured amorphous metals it was 3% high on average, and its root-mean-square error in a change was 9%.", "g_per_cm3": 7.68}, "resistivity": {"method": "Calculated by the Kubo–Greenwood formula, in r²SCAN without spin, by our plane-wave PAW DFT code, at 500 eV on a shifted 3×3×3 mesh. The formula's delta function is broadened to a half-width of 0.1 eV at 1/e of its height. The cells' conductivities are averaged over the axes and then over the cells. The structure is VASP's relaxed one, with no thermal motion, so the temperature enters only by the Fermi function. Spin–orbit coupling, localisation beyond the cell, and a real sample's impurities, voids and surfaces are left out.", "known_error": "It narrowly missed our bar on 93 measured amorphous metals with under 40% of Mn, Fe and Co. It was about 10% low on average, and the root-mean-square error of the logarithm was 26% (32% among films), against 53% for one constant. By a split made afterwards, the 71 that are based on transition metals give 21% against 28%, with 83% of clearly different pairs in the right order, where our bar is 85%. All ten that measure over 300 µΩ cm came out at 0.4 to 0.7 of that. Only one of the 93 held nitrogen, and none was a boride or phosphide of an early transition metal.", "numerical_tests": "In tests on other cells, a 4×4×4 mesh moved seven resistivities by −2 to +7%. In PBEsol, 200 atoms moved three glasses' by about 1%, and raised a better conductor's by 19%. Our own sum on VASP's matrix elements agreed within 3% in three cells, in r²SCAN and PBEsol.", "cautions": ["Some of these results are doubtful; see the notes after them."], "at_300_k_microohm_cm": 403.0, "its_standard_error_over_the_cells": 40.0, "by_cell_microohm_cm": {"1": 383.0, "2": 401.0, "3": 588.0, "4": 374.0, "5": 369.0, "6": 370.0}, "at_other_broadenings_microohm_cm": {"0.05 eV": 459.0, "0.2 eV": 368.0, "0.4 eV": 328.0}, "notes_on_the_results": {"cautions": ["In cells 1, 3, 4, 5 and 6, the program found no broadening at which the conductivity is level at 300 K.", "The ten checked alloys that were calculated at over 200 µΩ cm came out at 0.5 to 1.4 of their measured values, and mostly too low."]}}, "thermal_conductivity": {"method": "The electrons' part is from the same Kubo–Greenwood sums, in r²SCAN without spin, by our plane-wave PAW DFT code. The vibrations' part is by the harmonic theory of Allen and Feldman, in r²SCAN without spin, by our plane-wave PAW DFT code. That relaxed the atoms of cells 1 and 2 again, and found the force constants by perturbation theory, at 500 eV and Γ with the levels smeared by 0.2 eV. They were interpolated to 4×4×4 wavevectors, and the theory's delta function was given a standard deviation of 0.75 meV. The structure is frozen at every temperature. Anharmonicity and the long free paths of sound waves are left out.", "known_error": "It failed our check on 17 totals from laboratories, with a root-mean-square error of the logarithm of 44%, against 42% for a guess from one resistivity for all. Without one paper's three Fe–Sn films, whose values are indirect, those are 27 and 39%. By a split made afterwards, the seven non-magnetic ones, all bulk glasses of Zr or Pd, give 9 and 15%, but are too few to judge by. The electrons' part has the resistivity's error. In five non-magnetic glasses the vibrations' part was 0.4 to 0.8 of what the measured total leaves after the Wiedemann–Franz law. Only room temperature was compared.", "cautions": ["Some of these results are doubtful; see the notes after them."], "total_at_300_k_w_per_m_k": 2.47, "electrons_part_at_300_k_w_per_m_k": 1.86, "their_lorenz_number_v2_per_k2": 2.5e-08, "vibrations_part_at_300_k_w_per_m_k": 0.61, "total_by_temperature_w_per_m_k": {"100 K": 1.01, "150 K": 1.42, "200 K": 1.79, "250 K": 2.13, "300 K": 2.47, "400 K": 3.15, "500 K": 3.83, "600 K": 4.54}, "notes_on_the_results": {"cautions": ["In cell 1, some interpolated modes away from Γ are imaginary, and are left out."]}}, "thermopower": {"method": "The same Kubo–Greenwood sums, in r²SCAN without spin, by our plane-wave PAW DFT code.", "known_error": "It isn't converged in the mesh or the broadening, and halving or doubling that flipped its sign in about a third of 270 alloys. In three papers' nine glasses, eight of them based on Ca or Ga, its sign was right, and its root-mean-square error was 4 µV/K, against 6 for guessing zero. It didn't follow their changes with composition.", "at_300_k_microvolt_per_k": -0.9, "its_standard_error_over_the_cells": 1.0, "at_other_broadenings_microvolt_per_k": {"0.05 eV": 5.4, "0.2 eV": -1.1}}, "density_of_states": {"method": "Our sums over the same levels, in r²SCAN without spin, by our plane-wave PAW DFT code, each broadened by exp(−x²/s²) with s = 0.15 eV, and counting both spins.", "known_error": "It wasn't checked against measurements. A measured Sommerfeld coefficient is larger than the bare one, by the electrons' coupling to vibrations and spins.", "at_the_fermi_level_per_ev_and_atom": 0.37, "bare_sommerfeld_coefficient_mj_per_k2_and_mole_of_atoms": 0.87, "by_depth_below_the_fermi_level_per_ev_and_atom": {"0.5 eV": 0.41, "1 eV": 0.33, "1.5 eV": 0.25, "2 eV": 0.39, "2.5 eV": 0.59, "3 eV": 0.78, "3.5 eV": 0.86, "4 eV": 0.88, "4.5 eV": 0.96, "5 eV": 0.96, "5.5 eV": 0.74, "6 eV": 0.58, "6.5 eV": 0.26, "7 eV": 0.03, "7.5 eV": 0.0, "8 eV": 0.0}}, "thermodynamics": {"method": "Our harmonic sums over the modes of cells 1 and 2, in r²SCAN without spin, by our plane-wave PAW DFT code, at constant volume and with no part for electrons or spins.", "known_error": "They weren't checked against measurements. They leave out anharmonicity, expansion, the glass transition and the configurational entropy.", "heat_capacity_j_per_g_k": {"100 K": 0.152, "150 K": 0.21, "200 K": 0.25, "250 K": 0.277, "300 K": 0.295, "400 K": 0.317, "500 K": 0.329, "600 K": 0.336}, "vibrational_entropy_at_300_k_j_per_k_and_mole_of_atoms": 25.4, "zero_point_energy_mev_per_atom": 52.4}, "run_times": ["r²SCAN ground state and Kubo–Greenwood sums in our DFT code, 6 runs (100 atoms): 143 to 167 s each on 16 vCPUs (AMD EPYC).", "r²SCAN relaxation, perturbation theory and Allen–Feldman sums in our DFT code, 2 runs (100 atoms): 541 to 597 s each on 16 vCPUs (AMD EPYC)."]}